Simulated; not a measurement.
{"material": "amorphous SiO₂/largely crystalline HfO₂ with an oxide layer of 75% Sn and 25% Sc", "family": "dipole layers between amorphous silica and largely crystalline hafnia", "design": {"dopant": "Sc", "codopant": "Sn", "share": 75}, "added_cations_1e14_per_cm2": {"Sc": 1.81, "Sn": 5.44}, "method": "Learned potentials made this structure. NEP89 quenched the two films, and PET-MAD relaxed them, and then, with every mass set to 25 u, melted the middle of the stack at 5000 K, held it at 3200 K for 4.5 ps, cooled it to 1400 K in 9 ps and then to 100 K, and relaxed it. r²SCAN at 500 eV (PAW, Γ point, dipole correction) then relaxed it for up to 12 steps, towards 0.12 eV/Å. Atoms tagged 0 stayed where the potentials put them, and those tagged 2 moved as one body. The undoped stacks' and crystalline oxides' values were calculated beforehand in the DFT code, with the same PAW files. A threshold shift is the vacuum step of a blank, which is the same stack with a layer of HfO₂, less this stack's.", "check_against_measurements": "This method missed its check: for six elements, differences between mean shifts were 0.32 V off, where 0.25 was allowed and predicting no change gives 0.44. That supports a large change's direction, and not its size. The other quantities are unchecked. Measured with Sc alone, in other stacks: −0.05 V for a whole film of its oxide, with fixed charge taken out (Adachi et al., ECS Transactions 11(4), 157, 2007). No measured shift was compared for Sn.", "limits": "There is no silicon channel, gate metal or fixed charge, and the layer was put at the interface by hand. The potentials have no explicit long-range electrostatics. PET-MAD's energies favour large dipoles more than r²SCAN's do, so it probably exaggerates differences between layers. The slab's free faces can set its gap. The melt's height is fixed by an assumed volume for each oxide, which the added thickness mostly repeats.", "note": "This is one small glass. Its step scatters from glass to glass by 0.6 to 1.2 V, depending on the layer, so only the mean of many is a prediction. A state's shares are as the DFT code divides it among the atoms, and another division would give other shares.", "zero_of_the_shifts": "The blank only adds HfO₂ to HfO₂, which should shift nothing, yet its vacuum step lies 0.26 ± 0.05 V from that of the stack with no layer, for an unknown cause. So the zero of these shifts is unsure by about that much, and those from the blank were mostly more negative than the measured ones. This layer's mean shift is negative from the blank and positive from the stack with no layer, so the calculation doesn't show which way it moves a threshold.", "threshold_shift_of_all_cells_V": {"mean": -0.063, "standard_error": 0.071, "cells": 120, "mean_from_the_stack_with_no_layer": 0.221}, "r2SCAN": {"vacuum_step_hafnia_less_silica_eV": -2.457, "slab_gap_eV": 2.934, "highest_filled_state_shares": {"O": 0.96, "Si": 0.03, "Hf": 0.0, "Sn": 0.0, "Sc": 0.0}, "lowest_empty_state_shares": {"O": 0.59, "Si": 0.01, "Hf": 0.04, "Sn": 0.33, "Sc": 0.03}, "threshold_shift_V": 1.402, "largest_force_left_eV_per_angstrom": 0.283, "dopants": {"Sc": {"effective_coordination_number": 3.95, "oxygen_bond_angstrom": 2.031, "share_of_its_oxygens_on_Si": 0.1, "share_of_its_oxygens_on_Hf": 0.7}, "Sn": {"effective_coordination_number": 4.79, "oxygen_bond_angstrom": 2.018, "share_of_its_oxygens_on_Si": 0.29, "share_of_its_oxygens_on_Hf": 0.58}}, "Si_O_Si_bridges": 44, "oxygens_on_one_Si": 8, "O_O_bonds": 0}, "structure_from_the_learned_potentials": {"cell_angstrom": [10.5, 10.5, 29.0], "elements": "O Si O O O Si Si Si Si O O Si O O Si O O Si O O O Si O O O O O Si Si Si O O O O O Si O Si O Si O O O Si Si O O O Si Si O O Si O Si O O O O O O Si O O Si O O O O O O Si Hf O O Hf O Hf O Hf O O Hf O Hf O O O O O Hf Hf Hf O O Hf O O O Hf O Hf O Hf O O O O Hf Hf Hf Hf O Hf O O O Hf O O O O O Hf O Hf O O O O Hf O O O O Hf O O O O O Hf O O Sn O O O Sn Sc O O O O O Sn O O Sn Sc O O Sn Sn O O O", "tags": "00010110100001111010110111100011010001011100000110011110100001100101011122221121112222111111222122112222111122111222211221212211111221112122221111111111111111111111111", "positions_angstrom": [[9.705, 2.914, 5.131], [5.353, 4.503, 6.542], [2.316, 9.972, 5.655], [6.19, 3.499, 10.366], [0.91, 6.389, 7.471], [8.991, 5.319, 13.002], [4.389, 1.213, 13.277], [0.956, 6.766, 5.872], [2.512, 7.448, 11.172], [6.154, 0.969, 7.737], [7.594, 1.298, 5.569], [10.492, 2.656, 8.281], [0.578, 3.699, 7.186], [6.178, 8.396, 9.184], [4.811, 2.712, 10.698], [1.588, 7.335, 9.834], [2.021, 10.244, 10.25], [9.18, 1.547, 5.907], [5.058, 10.285, 10.123], [6.654, 5.392, 6.162], [1.086, 3.692, 11.464], [1.942, 10.139, 11.894], [1.204, 1.643, 8.659], [0.512, 0.21, 12.377], [0.807, 2.726, 15.483], [5.149, 1.87, 12.018], [9.111, 4.841, 11.458], [7.882, 5.614, 7.168], [3.874, 9.891, 6.192], [2.011, 6.292, 8.657], [2.672, 4.562, 16.379], [6.538, 6.074, 9.978], [5.508, 2.968, 6.024], [6.097, 8.541, 11.917], [10.183, 0.298, 5.558], [0.75, 9.684, 6.121], [4.953, 0.424, 5.489], [7.388, 7.351, 9.357], [9.308, 1.839, 7.506], [2.339, 4.564, 10.967], [9.988, 0.176, 9.958], [3.68, 3.744, 11.18], [0.666, 5.363, 5.049], [6.073, 1.426, 6.171], [3.725, 6.947, 6.354], [9.153, 5.271, 6.323], [5.13, 4.514, 8.163], [2.169, 4.86, 9.37], [10.015, 3.562, 11.083], [10.303, 4.247, 5.864], [4.221, 5.457, 5.897], [9.894, 3.461, 9.495], [0.899, 0.108, 9.114], [8.394, 10.395, 12.108], [6.345, 4.642, 9.269], [3.804, 10.355, 7.756], [9.436, 2.196, 11.712], [2.442, 7.147, 5.418], [4.506, 8.368, 6.117], [0.769, 9.697, 7.754], [0.193, 8.203, 5.655], [5.322, 8.743, 10.522], [5.468, 0.168, 13.886], [7.91, 7.113, 7.818], [4.909, 0.551, 8.706], [1.975, 8.544, 12.225], [7.689, 4.542, 8.389], [4.343, 1.954, 9.349], [3.37, 6.848, 7.951], [3.101, 0.411, 12.697], [8.501, 7.846, 10.402], [9.697, 0.616, 11.509], [0.849, 6.444, 23.513], [0.84, 2.442, 21.944], [0.848, 4.967, 22.129], [4.346, 1.19, 23.525], [5.989, 3.966, 16.558], [2.836, 9.913, 18.374], [2.598, 5.293, 23.945], [0.825, 2.169, 19.813], [0.867, 6.224, 18.026], [7.751, 5.642, 18.418], [6.096, 3.853, 22.419], [6.098, 0.041, 23.951], [0.845, 1.186, 23.524], [7.844, 10.22, 22.13], [6.08, 1.009, 19.948], [0.805, 3.575, 18.309], [2.333, 9.332, 16.525], [8.148, 2.0, 15.412], [5.925, 4.783, 18.586], [4.306, 2.056, 19.782], [7.847, 6.442, 23.515], [4.343, 7.69, 21.937], [0.846, 10.222, 22.123], [9.573, 4.746, 18.614], [2.595, 2.483, 23.899], [7.842, 2.443, 21.939], [9.691, 0.982, 20.209], [7.776, 8.2, 16.152], [6.099, 7.733, 23.892], [7.846, 1.191, 23.523], [4.348, 10.218, 22.136], [2.596, 3.851, 22.423], [4.159, 3.385, 18.255], [6.017, 6.223, 20.138], [2.502, 1.0, 19.759], [9.632, 6.251, 20.016], [6.096, 9.105, 22.42], [9.596, 9.107, 22.409], [6.102, 9.988, 18.499], [2.552, 4.811, 18.529], [10.345, 4.77, 13.666], [4.347, 6.438, 23.52], [2.59, 7.736, 23.89], [9.589, 2.487, 23.901], [7.842, 7.693, 21.93], [0.854, 7.358, 19.915], [2.704, 8.801, 20.258], [9.598, 5.298, 23.943], [4.346, 4.966, 22.13], [4.305, 5.939, 18.306], [9.597, 7.738, 23.88], [4.334, 7.392, 19.858], [4.343, 2.439, 21.94], [2.595, 9.104, 22.415], [2.53, 6.238, 20.038], [9.609, 3.564, 20.32], [9.503, 4.492, 16.427], [6.108, 8.8, 20.286], [7.756, 7.257, 19.865], [9.598, 0.043, 23.941], [6.097, 5.291, 23.943], [9.455, 8.736, 20.214], [4.408, 0.733, 18.077], [7.929, 2.007, 19.843], [2.592, 0.041, 23.944], [6.553, 9.863, 16.395], [7.846, 4.97, 22.128], [0.849, 7.692, 21.926], [6.094, 2.484, 23.894], [9.595, 3.855, 22.424], [6.101, 3.509, 20.137], [8.795, 6.908, 13.175], [8.015, 8.453, 12.263], [7.964, 0.432, 18.401], [9.641, 8.776, 16.753], [7.724, 4.492, 13.653], [7.64, 4.439, 15.58], [9.889, 2.255, 16.638], [7.281, 6.394, 15.809], [8.39, 3.052, 18.189], [1.038, 6.656, 15.165], [0.921, 8.845, 18.555], [2.574, 3.543, 20.249], [0.871, 4.686, 15.321], [2.485, 5.952, 11.811], [4.064, 2.28, 14.458], [9.697, 10.003, 18.657], [4.097, 3.19, 16.142], [7.956, 9.137, 14.32], [7.438, 8.304, 18.19], [7.164, 0.425, 14.744], [0.986, 7.925, 16.596], [0.379, 0.971, 17.93], [3.975, 7.88, 10.666], [4.432, 8.683, 18.316]]}, "structure_after_r2SCAN": {"cell_angstrom": [10.5, 10.5, 29.0], "elements": "O Si O O O Si Si Si Si O O Si O O Si O O Si O O O Si O O O O O Si Si Si O O O O O Si O Si O Si O O O Si Si O O O Si Si O O Si O Si O O O O O O Si O O Si O O O O O O Si Hf O O Hf O Hf O Hf O O Hf O Hf O O O O O Hf Hf Hf O O Hf O O O Hf O Hf O Hf O O O O Hf Hf Hf Hf O Hf O O O Hf O O O O O Hf O Hf O O O O Hf O O O O Hf O O O O O Hf O O Sn O O O Sn Sc O O O O O Sn O O Sn Sc O O Sn Sn O O O", "tags": "00010110100001111010110111100011010001011100000110011110100001100101011122221121112222111111222122112222111122111222211221212211111221112122221111111111111111111111111", "positions_angstrom": [[9.705, 2.914, 5.131], [5.353, 4.503, 6.542], [2.316, 9.972, 5.655], [6.079, 3.597, 10.429], [0.91, 6.389, 7.471], [8.403, 5.012, 13.009], [4.291, 1.263, 13.221], [0.956, 6.766, 5.872], [2.62, 7.406, 11.142], [6.154, 0.969, 7.737], [7.594, 1.298, 5.569], [10.492, 2.656, 8.281], [0.578, 3.699, 7.186], [6.335, 8.498, 9.258], [4.767, 2.693, 10.715], [1.626, 7.321, 9.856], [2.017, 10.205, 10.216], [9.18, 1.547, 5.907], [5.007, 10.279, 10.122], [6.654, 5.392, 6.162], [0.923, 3.91, 11.617], [1.954, 10.07, 11.847], [1.204, 1.643, 8.659], [0.511, 0.046, 12.37], [0.581, 2.201, 15.369], [5.187, 1.811, 12.003], [8.832, 4.609, 11.51], [7.882, 5.614, 7.168], [3.874, 9.891, 6.192], [2.011, 6.292, 8.657], [2.345, 4.112, 16.412], [6.51, 6.111, 9.941], [5.508, 2.968, 6.024], [6.07, 8.597, 11.959], [10.183, 0.298, 5.558], [0.75, 9.684, 6.121], [4.953, 0.424, 5.489], [7.442, 7.343, 9.363], [9.308, 1.839, 7.506], [2.281, 4.546, 10.996], [9.984, 0.126, 9.946], [3.488, 3.532, 11.223], [0.666, 5.363, 5.049], [6.073, 1.426, 6.171], [3.725, 6.947, 6.354], [9.153, 5.271, 6.323], [5.13, 4.514, 8.163], [2.136, 4.854, 9.398], [9.927, 3.493, 11.128], [10.303, 4.247, 5.864], [4.221, 5.457, 5.897], [9.924, 3.435, 9.534], [0.893, 0.101, 9.101], [8.436, 10.22, 12.131], [6.329, 4.66, 9.266], [3.804, 10.355, 7.756], [9.493, 2.069, 11.735], [2.442, 7.147, 5.418], [4.506, 8.368, 6.117], [0.769, 9.697, 7.754], [0.193, 8.203, 5.655], [5.358, 8.764, 10.522], [5.198, 0.275, 14.137], [7.91, 7.113, 7.818], [4.909, 0.551, 8.706], [2.115, 8.496, 12.212], [7.689, 4.542, 8.389], [4.363, 1.96, 9.338], [3.37, 6.848, 7.951], [3.073, 0.416, 12.608], [8.567, 7.707, 10.456], [9.702, 0.483, 11.515], [0.656, 5.684, 23.535], [0.648, 1.682, 21.967], [0.656, 4.207, 22.151], [4.154, 0.43, 23.548], [5.887, 3.559, 16.502], [2.677, 9.19, 18.421], [2.406, 4.533, 23.967], [0.634, 1.472, 19.824], [0.663, 5.637, 18.026], [7.575, 5.027, 18.464], [5.903, 3.093, 22.441], [5.906, -0.718, 23.974], [0.652, 0.427, 23.547], [7.652, 9.46, 22.153], [5.881, 0.3, 19.993], [0.594, 2.914, 18.335], [2.189, 8.595, 16.572], [7.959, 1.639, 15.443], [5.802, 4.079, 18.59], [4.105, 1.377, 19.746], [7.654, 5.683, 23.538], [4.151, 6.93, 21.96], [0.654, 9.462, 22.146], [9.338, 4.064, 18.688], [2.403, 1.724, 23.922], [7.649, 1.683, 21.962], [9.51, 0.272, 20.234], [7.653, 7.696, 16.107], [5.906, 6.973, 23.915], [7.653, 0.431, 23.546], [4.155, 9.458, 22.158], [2.404, 3.091, 22.446], [3.962, 2.69, 18.153], [5.842, 5.508, 20.15], [2.293, 0.292, 19.762], [9.461, 5.563, 20.07], [5.904, 8.345, 22.443], [9.403, 8.348, 22.432], [5.911, 9.298, 18.539], [2.356, 4.123, 18.532], [9.475, 4.264, 14.023], [4.155, 5.678, 23.542], [2.398, 6.976, 23.912], [9.396, 1.727, 23.924], [7.65, 6.933, 21.953], [0.658, 6.694, 19.921], [2.516, 8.065, 20.28], [9.405, 4.538, 23.965], [4.153, 4.207, 22.152], [4.14, 5.207, 18.329], [9.404, 6.978, 23.902], [4.151, 6.64, 19.876], [4.151, 1.679, 21.962], [2.403, 8.344, 22.438], [2.316, 5.523, 20.036], [9.421, 2.838, 20.354], [9.334, 3.85, 16.564], [5.945, 8.071, 20.305], [7.566, 6.599, 19.855], [9.405, -0.717, 23.963], [5.904, 4.531, 23.966], [9.252, 8.044, 20.214], [4.226, 0.004, 18.158], [7.714, 1.302, 19.876], [2.399, -0.719, 23.966], [6.321, 9.322, 16.421], [7.654, 4.21, 22.15], [0.656, 6.932, 21.949], [5.901, 1.724, 23.916], [9.402, 3.095, 22.446], [5.873, 2.789, 20.151], [8.392, 6.618, 13.184], [7.973, 8.304, 12.274], [7.772, -0.237, 18.434], [9.492, 8.231, 16.747], [7.042, 4.264, 13.557], [7.571, 3.887, 15.438], [9.765, 1.7, 16.643], [7.43, 5.85, 15.851], [8.067, 2.441, 18.278], [0.694, 6.104, 15.093], [0.724, 8.235, 18.605], [2.411, 2.817, 20.246], [0.534, 4.154, 15.304], [2.621, 5.92, 11.797], [3.791, 2.414, 14.238], [9.516, 9.36, 18.675], [3.965, 3.038, 16.01], [7.816, 8.874, 14.352], [7.269, 7.658, 18.145], [6.906, 0.044, 14.917], [0.787, 7.262, 16.628], [0.149, 0.366, 17.937], [4.066, 7.816, 10.588], [4.266, 7.949, 18.353]]}, "run_times": ["melt and quench of 2 cells with the learned potential PET-MAD, 64 runs (167 atoms): 2,119 to 5,516 s each on 4 vCPUs (AMD EPYC, Intel Xeon).", "r²SCAN relaxation, 127 runs (167 atoms): 116 to 1,240 s each on 16 vCPUs (AMD EPYC, Intel Xeon).", "HSE06 single point, 4 runs (167 atoms): 439 to 842 s each on 16 vCPUs (AMD EPYC, Intel Xeon)."]}